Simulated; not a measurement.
{"formula": "Rb2CaCuCl5", "space_group": "Cmc2_1", "property": "effective masses", "method": {"name": "r²SCAN+rVV10 without spin–orbit coupling or phonons, as the bare bands' conductivity masses, averaged over each edge's carriers at 300 K", "program": "The DFT code and BoltzTraP2 26.3.1", "known_error": "We have no test on bands as narrow as its holes', whose masses depend strongly on the functional, and whose real carriers often hop as small polarons, while in our tests the electrons' masses of 12 semiconductors were 8% off HSE06's."}, "notes": ["A carrier's mass is the harmonic mean over directions.", "The distance to the next band is the least at one k-point, among the states within 0.1 eV of the edge.", "Values are capped at 50 mₑ. A heavier mass is only rough, and the interpolation's noise can make it far too light.", "The remaining notes are on the crystal's structure and ground state.", "r²SCAN binds monovalent Cu in halides too weakly against divalent Cu and the metal, by 0.3 to 0.5 eV for each Cu atom in our tests against measurement. So it makes the real CuCl, CuBr and CuI unstable, and halides with less Cu too stable.", "r²SCAN+rVV10 puts Cu's and Ag's filled d levels too high, so such a compound's gap is typically 1 to 2 eV too narrow, and can close."], "values": {"electron_mass_mₑ": 0.44, "electron_masses_by_direction_mₑ": {"along a": 0.34, "along c": 0.48, "along b": 0.59}, "electron_density_of_states_mass_mₑ": 0.45, "effective_density_of_conduction_states_at_300_K_per_cm3": 7.5e+18, "conduction_bottom_at": "Γ", "distance_to_the_next_conduction_band_eV": 0.37, "hole_mass_mₑ": 3.5, "hole_masses_by_direction_mₑ": {"along a": 1.4, "along c": 6.4, "along b": "over 50"}, "hole_density_of_states_mass_mₑ": 6.3, "effective_density_of_valence_states_at_300_K_per_cm3": 3.9e+20, "valence_top_at": "Γ", "distance_to_the_next_valence_band_eV": 0.0}, "structure": {"cell": {"a": 4.09, "b": 18.155, "c": 13.254}, "sites": [["Rb", "4a", 0, 0.116, 0], ["Rb", "4a", 0, 0.1275, 0.3574], ["Ca", "4a", 0, 0.192, 0.6685], ["Cu", "4a", 0, 0.4534, 0.2573], ["Cl", "4a", 0, 0.0405, 0.6737], ["Cl", "4a", 0, 0.302, 0.031], ["Cl", "4a", 0, 0.3147, 0.3097], ["Cl", "4a", 0, 0.3387, 0.6772], ["Cl", "4a", 0, 0.5018, 0.4136]], "relaxed_in": "r²SCAN+rVV10", "starting_structure": "a calculated one from the Alexandria database"}, "ground_state": {"method": "r²SCAN+rVV10", "program": "dft", "energy_above_hull_meV_per_atom": 24, "magnetic_order": "none"}, "notes_on_the_results": {"notes": ["Holes, whose edge lies at Γ: 1.42 mₑ along a, 6.44 along c and over 3800 along b, with a harmonic mean of 3.49. Their density-of-states mass, with all bands and valleys, is 6.25 mₑ. At the edge's own wavevector, the next band lies 0.03 eV lower. Among the states within 0.1 eV of the edge, that vertical distance falls to zero."]}, "run_times": {"this_property": ["r²SCAN+rVV10 single point with band energies, 5 runs (18 atoms, 20 k-points): from 22 s (bands at 28 k-points) to 2.4 min (bands at 320 k-points) on 16 vCPUs (Intel Xeon), summing to 5.6 min.", "r²SCAN+rVV10 single point with band energies (18 atoms, 20 k-points, bands at 9 k-points): 23 s on 4 vCPUs (Intel Xeon).", "BoltzTraP2, band interpolation and Boltzmann transport (18 atoms, 8 bands, 209 irreducible k-points): 9 s on 4 vCPUs (AMD EPYC).", "Together these used 92 vCPU-minutes."]}}